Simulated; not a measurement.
{"series": "Core levels after a step on hydroxylated monoclinic HfO₂(-111), with 2.3 terminal OH and 2.3 bridging OH per nm²: Ti(OiPr)₄ loses one OiPr after another, the first as it arrives from the gas", "what_changes": "the number of ligands already lost", "about": "These values are gathered from the members' own records, and the series may have further members that aren't given here. A pair of members is compared in the methods that have both. The methods disagree on it if two put it in opposite orders, each by more than any stated margin, and it's otherwise too close to tell if one is within that margin. Signs are counted likewise. A percentage is null where the mean size is within the margin. Agreement between methods doesn't show that they're right.", "quantities": [{"quantity": "Ti 2p3/2 binding energy from the clean face's vacuum level, in eV", "methods_and_checks": ["Plane-wave PAW DFT in VASP 6.6.1, as the difference of total energies with and without a core hole, corrected on a surface for the hole's periodic images. Each functional takes the same structure, which r²SCAN+rVV10 in our DFT code relaxed, mostly from a learned potential's proposal. Each element's binding energies are tied to one measured line, so the functionals' agreement on their size shows little, and it's their changes between members that test them. The runs have a frozen core, and on our test molecules r²SCAN's 2p shifts of Al, Si, P and S were on average 6 to 7% larger than all-electron PySCF's, by up to 0.6 eV, and some metals' were off by as large a share or more. A small shift whose initial- and final-state parts nearly cancel can be off by a larger one. A member with unlike atoms of an element gives the sort that its note names. Unless the quantity names an element, that atom can be of another element from one member to the next, as the one that binds comes first. Outside metals each face has its own zero, its vacuum level, so a change of binding energy between faces includes that of their potentials, and spectra wouldn't show it as it stands. Members can differ in their site and coverage, and their own records have the known errors."], "members": [{"member": "0", "note": "2p3/2 of Ti in C9H21O3Ti, bonded to 3 O, and to 2 O of the surface; its sort is unchecked against measurements", "r²SCAN": 462.45, "HSE06": 462.64, "PBEsol": 462.09}, {"member": "1", "note": "2p3/2 of Ti in C6H14O2Ti, bonded to 2 O, and to 3 O of the surface; its sort is unchecked against measurements", "r²SCAN": 462.18, "HSE06": 462.36, "PBEsol": 461.82}], "agreement": {"margin": 0.1, "all methods": {"on_each_member's_sign": {"agree": 2, "disagree": 0}, "on_each_pair's_order": {"agree": 1, "disagree": 0}}, "HSE06 against r²SCAN": {"on_each_member's_sign": {"agree": 2, "disagree": 0}, "on_each_pair's_order": {"agree": 1, "disagree": 0}, "mean_difference": 0.185, "mean_absolute_difference_as_percent_of_the_mean_size": 0.0, "mean_absolute_difference_in_changes_between_members_as_percent_of_their_mean_size": 3.7}, "PBEsol against r²SCAN": {"on_each_member's_sign": {"agree": 2, "disagree": 0}, "on_each_pair's_order": {"agree": 1, "disagree": 0}, "mean_difference": -0.36, "mean_absolute_difference_as_percent_of_the_mean_size": 0.1, "mean_absolute_difference_in_changes_between_members_as_percent_of_their_mean_size": 0.0}}}, {"quantity": "O 1s binding energy from the clean face's vacuum level, in eV", "methods_and_checks": ["Plane-wave PAW DFT in VASP 6.6.1, as the difference of total energies with and without a core hole, corrected on a surface for the hole's periodic images. Each functional takes the same structure, which r²SCAN+rVV10 in our DFT code relaxed, mostly from a learned potential's proposal. Each element's binding energies are tied to one measured line, so the functionals' agreement on their size shows little, and it's their changes between members that test them. The runs have a frozen core, and on our test molecules r²SCAN's 2p shifts of Al, Si, P and S were on average 6 to 7% larger than all-electron PySCF's, by up to 0.6 eV, and some metals' were off by as large a share or more. A small shift whose initial- and final-state parts nearly cancel can be off by a larger one. A member with unlike atoms of an element gives the sort that its note names. Unless the quantity names an element, that atom can be of another element from one member to the next, as the one that binds comes first. Outside metals each face has its own zero, its vacuum level, so a change of binding energy between faces includes that of their potentials, and spectra wouldn't show it as it stands. Members can differ in their site and coverage, and their own records have the known errors."], "members": [{"member": "0", "note": "1s of O in C9H21O3Ti, bonded to C and Ti, and to Hf of the surface; its sort is unchecked against measurements", "r²SCAN": 536.46, "HSE06": 536.48, "PBEsol": 536.53}, {"member": "1", "note": "1s of O in C6H14O2Ti, bonded to C and Ti, and to Hf of the surface; its sort is unchecked against measurements", "r²SCAN": 535.92, "HSE06": 535.95, "PBEsol": 536.03}], "agreement": {"margin": 0.1, "all methods": {"on_each_member's_sign": {"agree": 2, "disagree": 0}, "on_each_pair's_order": {"agree": 1, "disagree": 0}}, "HSE06 against r²SCAN": {"on_each_member's_sign": {"agree": 2, "disagree": 0}, "on_each_pair's_order": {"agree": 1, "disagree": 0}, "mean_difference": 0.025, "mean_absolute_difference_as_percent_of_the_mean_size": 0.0, "mean_absolute_difference_in_changes_between_members_as_percent_of_their_mean_size": 1.9}, "PBEsol against r²SCAN": {"on_each_member's_sign": {"agree": 2, "disagree": 0}, "on_each_pair's_order": {"agree": 1, "disagree": 0}, "mean_difference": 0.09, "mean_absolute_difference_as_percent_of_the_mean_size": 0.0, "mean_absolute_difference_in_changes_between_members_as_percent_of_their_mean_size": 7.4}}}, {"quantity": "C 1s binding energy from the clean face's vacuum level, in eV", "methods_and_checks": ["Plane-wave PAW DFT in VASP 6.6.1, as the difference of total energies with and without a core hole, corrected on a surface for the hole's periodic images. Each functional takes the same structure, which r²SCAN+rVV10 in our DFT code relaxed, mostly from a learned potential's proposal. Each element's binding energies are tied to one measured line, so the functionals' agreement on their size shows little, and it's their changes between members that test them. The runs have a frozen core, and on our test molecules r²SCAN's 2p shifts of Al, Si, P and S were on average 6 to 7% larger than all-electron PySCF's, by up to 0.6 eV, and some metals' were off by as large a share or more. A small shift whose initial- and final-state parts nearly cancel can be off by a larger one. A member with unlike atoms of an element gives the sort that its note names. Unless the quantity names an element, that atom can be of another element from one member to the next, as the one that binds comes first. Outside metals each face has its own zero, its vacuum level, so a change of binding energy between faces includes that of their potentials, and spectra wouldn't show it as it stands. Members can differ in their site and coverage, and their own records have the known errors."], "members": [{"member": "0", "note": "1s of C in C9H21O3Ti, bonded to H, O and 2 C; its sort is unchecked against measurements", "r²SCAN": 291.48, "HSE06": 291.56, "PBEsol": 291.46}, {"member": "1", "note": "1s of C in C6H14O2Ti, bonded to H, O and 2 C; the mean of 1 at 290.85 and 1 at 291.65 in r²SCAN; its sort is unchecked against measurements", "r²SCAN": 291.25, "HSE06": 291.32, "PBEsol": 291.25}], "agreement": {"margin": 0.1, "all methods": {"on_each_member's_sign": {"agree": 2, "disagree": 0}, "on_each_pair's_order": {"agree": 1, "disagree": 0}}, "HSE06 against r²SCAN": {"on_each_member's_sign": {"agree": 2, "disagree": 0}, "on_each_pair's_order": {"agree": 1, "disagree": 0}, "mean_difference": 0.075, "mean_absolute_difference_as_percent_of_the_mean_size": 0.0, "mean_absolute_difference_in_changes_between_members_as_percent_of_their_mean_size": 4.3}, "PBEsol against r²SCAN": {"on_each_member's_sign": {"agree": 2, "disagree": 0}, "on_each_pair's_order": {"agree": 1, "disagree": 0}, "mean_difference": -0.01, "mean_absolute_difference_as_percent_of_the_mean_size": 0.0, "mean_absolute_difference_in_changes_between_members_as_percent_of_their_mean_size": 8.7}}}, {"quantity": "shift from the substrate's own line, of a surface atom that the species has changed, in eV", "methods_and_checks": ["Plane-wave PAW DFT in VASP 6.6.1, as the difference of total energies with and without a core hole, corrected on a surface for the hole's periodic images. Each functional takes the same structure, which r²SCAN+rVV10 in our DFT code relaxed, mostly from a learned potential's proposal. Each element's binding energies are tied to one measured line, so the functionals' agreement on their size shows little, and it's their changes between members that test them. The runs have a frozen core, and on our test molecules r²SCAN's 2p shifts of Al, Si, P and S were on average 6 to 7% larger than all-electron PySCF's, by up to 0.6 eV, and some metals' were off by as large a share or more. A small shift whose initial- and final-state parts nearly cancel can be off by a larger one. A member with unlike atoms of an element gives the sort that its note names. Unless the quantity names an element, that atom can be of another element from one member to the next, as the one that binds comes first. Outside metals each face has its own zero, its vacuum level, so a change of binding energy between faces includes that of their potentials, and spectra wouldn't show it as it stands. Members can differ in their site and coverage, and their own records have the known errors."], "members": [{"member": "0", "note": "4f7/2 of surface Hf bonded to 6 O, and to O of the species; its sort is unchecked against measurements", "r²SCAN": 0.11, "HSE06": 0.13, "PBEsol": 0.09}, {"member": "1", "note": "4f7/2 of surface Hf bonded to 6 O, and to O of the species; its sort is unchecked against measurements", "r²SCAN": 0.07, "HSE06": 0.1, "PBEsol": 0.05}], "agreement": {"margin": 0.1, "all methods": {"on_each_member's_sign": {"agree": 0, "disagree": 0, "too_close_to_tell": 2}, "on_each_pair's_order": {"agree": 0, "disagree": 0, "too_close_to_tell": 1}}, "HSE06 against r²SCAN": {"on_each_member's_sign": {"agree": 1, "disagree": 0, "too_close_to_tell": 1}, "on_each_pair's_order": {"agree": 0, "disagree": 0, "too_close_to_tell": 1}, "mean_difference": 0.025, "mean_absolute_difference_as_percent_of_the_mean_size": null, "mean_absolute_difference_in_changes_between_members_as_percent_of_their_mean_size": null}, "PBEsol against r²SCAN": {"on_each_member's_sign": {"agree": 0, "disagree": 0, "too_close_to_tell": 2}, "on_each_pair's_order": {"agree": 0, "disagree": 0, "too_close_to_tell": 1}, "mean_difference": -0.02, "mean_absolute_difference_as_percent_of_the_mean_size": null, "mean_absolute_difference_in_changes_between_members_as_percent_of_their_mean_size": null}}}]}